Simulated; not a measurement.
{"formula": "MnSn2", "space_group": "I4/mcm", "property": "relaxed structure and ground state", "method": {"name": "rVV10", "program": "VASP 6.6.1", "in_general": "The crystal is relaxed with density functional theory in VASP, a plane-wave PAW code, using rVV10, a nonlocal van der Waals functional, with spin. DFT starts from a learned potential's guess (PET-MAD or PET-OMat) where that lies near the starting structure, and from the starting structure too where the guess goes far. A few collinear magnetic orders are tried wherever a moment survives, and the relaxation keeps the starting symmetry unless such an order lowers it. All this is at 0 K, for perfectly ordered crystals, without zero-point energy, spin–orbit coupling or a Hubbard U. VASP gives the energies, forces and stresses, and our own optimiser moves the atoms and the cell, with the stress corrected for the finite cutoff.", "caveats": ["This functional's exchange is a GGA's, which makes a magnetic insulator's gap far too narrow, or closes it. In our test rev-vdW-DF2 gave NiCl₂ 1.0 eV, where HSE06 gave 4.2."]}, "notes": ["This functional's exchange is a GGA's, which makes a magnetic insulator's gap far too narrow, or closes it. In our test rev-vdW-DF2 gave NiCl₂ 1.0 eV, where HSE06 gave 4.2."], "caution": "Some of these results are doubtful; see the notes after them.", "values": {"volume_Å3_per_atom": 20.37, "density_g_per_cm3": 7.94, "formation_energy_eV_per_atom": 0.076, "band_gap_eV": 0.0, "magnetic_order": "antiferromagnetic", "net_spin_moment_μB_per_formula_unit": 0.0, "largest_atomic_spin_moment_μB": 2.46}, "structure": {"cell": {"a": 6.694, "c": 5.456}, "sites": [["Mn", "4a", 0, 0, 0.25], ["Sn", "8h", 0.1641, 0.6641, 0]], "relaxed_in": "rVV10", "starting_structure": "a measured one from the Crystallography Open Database", "before_relaxation": {"space_group": "I4/mcm", "cell": {"a": 6.644, "c": 5.421}, "sites": [["Mn", "4a", 0, 0, 0.25], ["Sn", "8h", 0.1614, 0.6614, 0]]}}, "measured": ["Measured at 157 K: a = 6.644 Å and c = 5.421 Å (Dong and DiSalvo, Acta Crystallographica E, 2005; COD 2207460). The relaxed volume is 2.2% larger. In the measured cell, the relaxed fractional coordinates put every atom within 0.03 Å of its measured place."], "notes_on_the_results": {"notes": ["Relaxed MnSn₂: space group I4/mcm, 6 atoms in the primitive cell, 20.37 Å³ per atom, 7.94 g/cm³", "Neighbours: Mn has 2 Mn at 2.73 Å and 8 Sn at 2.85 Å. Sn has 4 Mn at 2.85 Å and 11 Sn at 3.11 to 3.54 Å.", "Formation energy: 0.076 eV per atom, from antiferromagnetic γ-Mn (space group I4/mmm, not its usual form) and grey Sn (space group Fd-3m).", "Magnetism: undecided, since the lowest states are too close to rank with confidence. One has a net moment of 2.2 μB per formula unit, and the results here are for another, which is antiferromagnetic, with no net moment. Spins are parallel out to 2.73 Å, and opposed in 1/4 of the Mn–Mn pairs at 4.73 Å and in 1/5 at 5.46 Å. The spins form (110) layers 4.7 Å apart, two up and two down. The moments within atomic spheres, whose radii are about 0.4 of each atom's shortest bond and so grow with it, are Mn ±2.46; Sn ±0.06 and 0.00 μB.", "This is the lowest state found from 16 collinear starts. On the structure relaxed from parallel spins, rougher runs with fewer k-points give the states these energies in meV per Mn, by the share of Mn–Mn pairs that are opposed: parallel, 0; this order (none at 2.73 Å and 1/4 at 4.73 Å), +0.8; none at 2.73 Å and half at 4.73 Å, +6.8; half at 2.73 Å and all at 4.73 Å, +14.2; all at 2.73 Å and all at 4.73 Å, +108. With each relaxed and with the full k-points, this state lies 2.3 meV per Mn below parallel spins. The list leaves out further states, from +59 up.", "This order shifts atoms by up to 0.02 Å, which is averaged out in the structure above.", "Band gap (rVV10): none, so it is a metal. The density of states at the Fermi level, averaged over about 0.1 eV, is 0.59 per eV per atom."]}, "run_times": {"this_calculation": ["VASP, rVV10 single point, 20 runs: from 30 s (6 atoms, 45 k-points, spin-polarised, light settings) to 9.5 min (12 atoms, 256 k-points, spin-polarised) on 16 vCPUs, summing to 51 min.", "VASP, rVV10 single point, 5 runs (24 atoms, spin-polarised): from 6.5 min (64 k-points, light settings) to 21 min (128 k-points) on 32 vCPUs (AMD EPYC), summing to 57 min.", "The learned potential PET-OMat, finite-difference Hessian to precondition DFT's relaxation, 5 runs: from 8 s to 11 s (both of those: 6 atoms) on 4 vCPUs (AMD EPYC), summing to 46 s.", "VASP, rVV10 relaxation, 4 runs (spin-polarised): from 4.2 min (6 atoms, 192 k-points, 4 steps) to 28 min (12 atoms, 256 k-points, 3 steps) on 16 vCPUs, summing to 49 min.", "VASP, rVV10 relaxation (24 atoms, 48 k-points, spin-polarised, 4 steps): 40 min on 32 vCPUs (AMD EPYC).", "VASP, rVV10 single point with band energies (24 atoms, 128 k-points, bands at 59 k-points, spin-polarised): 49 min on 32 vCPUs (AMD EPYC).", "Together these used 105 vCPU-hours."]}}